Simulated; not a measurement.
{"formula": "TaS2BrCl", "space_group": "P-1", "property": "one free layer's structure and bands, and the energy to peel it off the crystal", "method": {"name": "r²SCAN+rVV10, with HSE06 for the gap that is marked so", "program": "dft", "known_error": "In our tests its exfoliation energies lay within the wide scatter of measurements for three crystals and 35% under the one measurement for a fourth, the gaps of 11 monolayers were on average a fifth narrower than tunnelling spectra give on a substrate (which itself narrows them), and the ionisation energies of three dichalcogenides were within 0.15 eV of the usual values on a substrate, so that with the narrow gaps their affinities came out 0.4 to 0.6 eV too large, while wide-gap BN's ionisation energy was 1.5 eV too small. Those tests were all without HSE06."}, "notes": ["Here k is in the reciprocal vectors of the layer's cell.", "The layer's other figures leave out spin–orbit coupling.", "The shortest contact between the crystal's layers is S–Cl.", "The layer was relaxed with about 14 Å of vacuum between its images, keeping its symmetry, and wasn't tested for distortions or unstable vibrations. Its cell is converged to about 0.3% by its stress, with any steps made between relaxations in fixed cells.", "The space group and the ground state are the bulk crystal's, as are the sizes of the errors in the later notes, though their warnings about the method hold for the layer too.", "The remaining notes are on the crystal's structure and ground state.", "The gap in r²SCAN+rVV10 is typically 20 to 30% too narrow, by our tests."], "caution": "Some of these results are doubtful; see the notes after them.", "values": {"exfoliation_energy_meV_per_Å2": 15.0, "exfoliation_energy_meV_per_atom": 54, "layer_band_gap_eV": 1.87, "layer_gap_is_direct": null, "layer_least_direct_gap_eV": 1.89, "layer_least_direct_gap_at": "k = (0.5, 0)", "layer_band_gap_hse06_eV": 2.61, "layer_band_gap_with_spin_orbit_eV": 1.84, "layer_ionisation_energy_eV": 5.62, "layer_electron_affinity_eV": 3.76, "layer_magnetic_order": "none", "layer_thickness_between_outermost_nuclei_Å": 4.07, "layer_strain_when_freed_percent": 0.0, "layer_spacing_in_the_crystal_Å": 6.41, "shortest_contact_between_layers_Å": 3.51}, "structure": {"free_layer": {"layer_group_in_its_standard_setting": "p-1", "cell": {"a": 6.38, "b": 6.407, "gamma": 118.69}, "columns": ["element", "x", "y", "height_Å"], "atoms": [["Ta", 0.2467, 0.8789, -0.001], ["Ta", 0.7533, 0.1211, 0.001], ["S", 0.5008, 0.971, -2.035], ["S", 0.499, 0.7131, -0.857], ["S", 0.501, 0.2869, 0.857], ["S", 0.4992, 0.029, 2.035], ["Br", 0.9122, 0.517, -1.553], ["Br", 0.0878, 0.483, 1.553], ["Cl", 0.0832, 0.0994, -1.427], ["Cl", 0.9168, 0.9006, 1.427]], "relaxed_in": "r²SCAN+rVV10"}, "bulk_crystal": {"cell": {"a": 6.38, "b": 6.407, "c": 7.236, "alpha": 64.44, "beta": 86.74, "gamma": 61.31}, "sites": [["Ta", "2i", 0.2468, 0.122, -0.0005], ["S", "2i", 0.43, 0.1599, 0.6818], ["S", "2i", 0.4707, 0.7937, 0.865], ["Br", "2i", 0.0346, 0.6621, 0.7576], ["Cl", "2i", 0.1337, 0.7681, 0.2207]], "relaxed_in": "r²SCAN+rVV10", "starting_structure": "a calculated one, made by putting other elements into a structure from the Materials Project or the Crystallography Open Database and relaxing it with the learned potential PET-OMat"}}, "ground_state": {"method": "r²SCAN+rVV10", "program": "dft", "energy_above_hull_meV_per_atom": 25, "magnetic_order": "none"}, "notes_on_the_results": {"notes": ["The layer's gap comes out indirect, with its valence top at k = (0, 0.5) and its conduction bottom at k = (0.5, 0), but by under 0.1 eV, too little for the method to settle.", "In HSE06, by the DFT code, at the same positions and without spin–orbit coupling, the layer's gap is 2.61 eV, direct or nearly so. The crystal's gap in HSE06 is 2.39 eV.", "In the DFT code's r²SCAN+rVV10, the layer's gap is 1.84 eV with spin–orbit coupling and 1.87 eV without."]}, "run_times": {"this_property": ["r²SCAN+rVV10 single point, 10 runs (10 atoms): from 9 s to 22 s (both of those: 80 k-points) on 4 vCPUs (Intel Xeon), summing to 2.4 min.", "r²SCAN+rVV10 relaxation in a fixed cell, 4 runs (10 atoms, 16 k-points, cell with vacuum): from 11 s to 12 s (both of those: 5 steps) on 16 vCPUs (Intel Xeon), summing to 45 s.", "r²SCAN+rVV10 single point with band energies, 6 runs (10 atoms, 16 k-points, cell with vacuum): from 7 s (bands at 17 k-points) to 15 s (bands at 50 k-points) on 16 vCPUs (Intel Xeon), summing to 71 s.", "HSE06 single point with band energies (10 atoms, 16 k-points, bands at 4 k-points, cell with vacuum): 25 s on 32 vCPUs (Intel Xeon).", "HSE06 single point with band energies (10 atoms, 48 k-points, bands at 3 k-points): 33 s on 16 vCPUs (Intel Xeon).", "r²SCAN+rVV10+SOC single point with band energies (10 atoms, 9 k-points, bands at 13 k-points, cell with vacuum): 14 s on 16 vCPUs (Intel Xeon).", "Together these used 66 vCPU-minutes."]}}